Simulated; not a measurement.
{"property": "segregation of a dopant, solute or vacancy to a planar fault", "host": "Hf", "host_structure": "hcp", "fault": "I2 stacking fault on (0 0 0 1)", "guest": "Ge on a site of Hf", "series": ["Guests on sites of Hf at the I2 stacking fault on (0 0 0 1) in hcp Hf"], "definition": "A segregation energy is that of the cell with the guest at a site, less that with it at the reference, 11.4 Å from the fault's middle. A negative one means that the fault binds the guest.", "method": "r²SCAN, with plane waves and PAW, in a fixed periodic cell of 120 sites, in which the faults lie 25 Å apart and the guest 11.1 Å from its images. The learned potential PET-MAD, which knows no charge, relaxed 12 starts, with the guest or its neighbours pushed off each site. r²SCAN relaxed every atom, from each ideal site, keeping each start's symmetry. The plane waves faded out smoothly about a cutoff of 360 eV, with Gaussian smearing of 0.2 eV, and energies are taken to zero width. It was relaxed on 3×3×1 k-points, and its energy is on 6×6×2. The DFT code's search for lower electronic states ran on each final structure, on the coarser mesh, and included magnetic ones. PBEsol and RPBE repeated the main sites as single points on r²SCAN's structures, at 300 and 300 eV. The structures were scaled by 0.989 for PBEsol and 1.012 for RPBE, which brings the pure host to that functional's own volume. There is no spin–orbit coupling, and no vibration or temperature. Neighbours are listed out to 3.81 Å, or to 1.22 times the nearest one's distance if that is more.", "known_errors": "No segregation energy has been checked directly. The changes that they imply in an intrinsic fault's energy missed their check against four measured alloys of Cu and Ag, with 5 to 10% of solute: all fell, as measured, but the median error was 75% (8 mJ/m²), and the three of Cu fell too far. Wider or longer cells, or denser k-meshes, moved the energies of ten substitutional solutes in nonmagnetic elemental metals by 0.005 eV (5%) on average, and at most by 0.02. Larger cells weren't tried in compounds. A search with three times the starts and no symmetry changed one of 13 cases drawn at random, none of them an interstitial, by over 0.01 eV. That was Ni in TiN, by 0.06, which can leave its site in several directions. A metal's expansion is an estimate, corrected by the finer mesh's stress and a guessed stiffness, and can differ by 0.05 Å from its relaxed structure's.", "segregation_energy_on_the_site_nearest_the_fault's_middle_eV": {"r2SCAN": -0.367, "PBEsol": -0.384, "RPBE": -0.344}, "agreement": "The methods agree on the sign. They span 0.04, or 11% of their mean size.", "sites": [{"height_ang": -1.28, "segregation_energy_eV": {"r2SCAN": -0.367, "PBEsol": -0.384, "RPBE": -0.344}, "r2SCAN": {"without_the_guest": {"stacking": "cubic", "neighbours_ang": "3 Hf at 3.144, 3 Hf at 3.160, 6 Hf at 3.199"}, "neighbours_ang": "3 Hf at 3.080, 3 Hf at 3.114, 4 Hf at 3.151, 2 Hf at 3.156", "move_off_the_site_ang": 0.04, "segregation_on_the_coarser_mesh_eV": -0.346}}, {"height_ang": -3.83, "segregation_energy_eV": {"r2SCAN": -0.258, "PBEsol": -0.204, "RPBE": -0.214}, "r2SCAN": {"without_the_guest": {"stacking": "hexagonal", "neighbours_ang": "3 Hf at 3.137, 3 Hf at 3.144, 6 Hf at 3.199"}, "neighbours_ang": "3 Hf at 3.057, 3 Hf at 3.100, 6 Hf at 3.167", "move_off_the_site_ang": 0.04, "segregation_on_the_coarser_mesh_eV": -0.241}}, {"height_ang": -8.88, "segregation_energy_eV": {"r2SCAN": 0.024}, "r2SCAN": {"without_the_guest": {"stacking": "hexagonal", "neighbours_ang": "3 Hf at 3.123, 3 Hf at 3.130, 6 Hf at 3.199"}, "neighbours_ang": "3 Hf at 3.062, 3 Hf at 3.068, 6 Hf at 3.142", "move_off_the_site_ang": 0.0, "segregation_on_the_coarser_mesh_eV": 0.023}}, {"height_ang": -11.41, "role": "the reference", "stands_at_eV": 0.0, "r2SCAN": {"without_the_guest": {"stacking": "hexagonal", "neighbours_ang": "3 Hf at 3.125, 3 Hf at 3.130, 6 Hf at 3.199"}, "neighbours_ang": "6 Hf at 3.066, 6 Hf at 3.140", "move_off_the_site_ang": 0.0}}], "change_in_the_fault's_energy_for_each_percent_of_those_sites_mJ_per_m2": {"about": "It's an estimate for dilute guests spread at random, with no segregation. One part sums the energies on the 4 atomic planes of Hf nearest the fault, and is uncertain by about 1.7, from the reference alone. The other is from the fault's own stress, as each per cent changes the lattice by −0.143%, taken as alike along all axes.", "r2SCAN": -24.1, "its_parts": {"from_the_sites": -22.6, "from_the_lattice": -1.5}}, "relaxation_volume_at_the_reference_from_the_cell's_pressure_r2SCAN_ang3": -9.6, "clean_fault_r2SCAN": {"energy_mJ_per_m2": 346, "expansion_along_the_normal_ang": 0.1, "volume_for_each_site_ang3": 22.45}, "perfect_crystal_r2SCAN": {"space_group": "P6_3/mmc (194)", "unstrained_cell_to_which_the_indices_refer": {"a_ang": 3.198, "b_ang": 3.198, "c_ang": 5.047, "alpha": 90.0, "beta": 90.0, "gamma": 120.0}, "bulk_modulus_at_fixed_shape_and_sites_GPa": 110}, "structures_r2SCAN": {"about": "The atoms are those nearest the guest, in Å from it, with z along the fault's normal.", "cell_ang": [[9.596, -5.54, 0.0], [0.0, 11.08, 0.0], [-1.599, -0.923, 25.337]], "at_a_height_of_-1.28_ang": ["Ge 0.000 0.000 0.000", "Hf 0.001 -1.821 2.482", "Hf -1.577 0.911 2.482", "Hf 1.579 0.912 2.484", "Hf 1.553 -0.898 -2.545", "Hf -0.001 1.794 -2.545", "Hf -1.555 -0.898 -2.545", "Hf 1.579 2.726 -0.048", "Hf 3.150 0.004 -0.048", "Hf -1.572 -2.733 -0.049", "Hf -3.153 0.006 -0.049", "Hf 1.570 -2.738 -0.049", "Hf -1.586 2.728 -0.049", "Hf -3.247 -1.875 2.553", "Hf 3.249 -1.874 2.553", "Hf 0.001 3.751 2.553", "Hf 3.237 1.869 -2.608", "Hf -0.001 -3.738 -2.608", "Hf -3.237 1.868 -2.608", "Hf -0.001 -0.001 -5.068", "Hf -1.594 -0.920 5.038", "Hf 1.592 -0.921 5.038", "Hf -0.001 1.839 5.038", "Hf -1.606 -4.587 2.513", "Hf -4.775 0.903 2.513", "Hf 1.608 -4.587 2.513", "Hf -3.169 3.686 2.513", "Hf 4.779 -0.920 -2.574", "Hf 1.593 4.598 -2.574", "Hf 3.185 -3.680 -2.575"], "at_the_reference": ["Ge 0.000 0.000 0.000", "Hf 1.553 -0.896 -2.486", "Hf 0.000 1.793 -2.486", "Hf -1.553 -0.897 -2.486", "Hf 1.554 -0.898 2.485", "Hf -0.001 1.795 2.485", "Hf -1.556 -0.898 2.487", "Hf 1.600 2.700 -0.004", "Hf 3.138 0.035 -0.004", "Hf -1.539 -2.737 -0.004", "Hf -3.140 0.036 -0.004", "Hf 1.538 -2.739 -0.004", "Hf -1.603 2.702 -0.004", "Hf 0.000 -3.738 -2.534", "Hf -3.237 1.869 -2.534", "Hf 3.238 1.870 2.535", "Hf 3.238 1.870 -2.534", "Hf 0.000 -3.739 2.534", "Hf -3.238 1.869 2.534", "Hf -0.001 -0.001 5.000", "Hf -0.002 -0.001 -5.011", "Hf 4.765 -0.905 -2.509", "Hf 1.598 4.579 -2.509", "Hf -4.766 -0.906 2.509", "Hf -3.168 -3.674 2.509", "Hf 3.166 -3.674 -2.510", "Hf -1.599 4.579 -2.510", "Hf 3.167 -3.674 2.509", "Hf -1.598 4.580 2.509", "Hf -0.002 5.513 -0.005"]}, "run_times": ["r²SCAN relaxation of the perfect crystal, in the DFT code (2 atoms): 20 s on 8 vCPUs (AMD EPYC).", "r²SCAN relaxation of a fault, with single points of it and of the perfect crystal, in the DFT code (10 atoms): 717 s on 16 vCPUs (Intel Xeon).", "a search of a guest's sites and forms on the learned potential PET-MAD (120 atoms): 32 s on 16 vCPUs (Intel Xeon).", "r²SCAN runs of the wide cell without a guest, in the DFT code, 2 runs (120 atoms): 301 to 1,050 s each on 16 vCPUs (Intel Xeon, Intel Xeon 6975P-C).", "r²SCAN relaxation and single point of a guest at one site, in the DFT code, 4 runs (120 atoms): 3,493 to 6,269 s each on 16 vCPUs (AMD EPYC, Intel Xeon).", "PBEsol search for the perfect crystal's volume, in the DFT code (2 atoms): 12 s on 8 vCPUs (Intel Xeon).", "PBEsol single points on r²SCAN's structures, in the DFT code, 3 runs (120 atoms): 1,372 to 1,575 s each on 16 vCPUs (AMD EPYC 9755, Intel Xeon).", "RPBE search for the perfect crystal's volume, in the DFT code (2 atoms): 15 s on 8 vCPUs (Intel Xeon).", "RPBE single points on r²SCAN's structures, in the DFT code, 3 runs (120 atoms): 1,484 to 2,186 s each on 16 vCPUs (Intel Xeon)."]}